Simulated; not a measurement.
{"formula": "AgGaSn", "space_group": "Cm", "property": "orbital make-up of the electronic states", "method": {"name": "r²SCAN, with Löwdin's projections of the states", "program": "our DFT code", "known_error": "In our tests on 61 crystals, our DFT code and VASP agreed within 0.05 eV on a centre and 1 point on a share nine times in ten, but another choice of orbitals often changes a share by 10 to 60% of itself, and typically moves a centre by 0.1 eV, or by 0.3 for an early metal's d and 0.7 for a metal's p."}, "notes": ["Our DFT code projects the states on free atoms' orbitals, made orthogonal by Löwdin's method, and our own script averages over energy, so counts and shares are approximate.", "A shell's centre is the mean energy of the middle 80% of its filled states, over all its element's atoms, and its marks are the means around their 10% and 90% points. Its count includes its share of the bonds, so a formally empty shell has one too.", "Energies are from the Fermi level, and states are counted down to −12 eV, or −17 for Ga 4s, Ga 4p, Sn 5s and Sn 5p. A shell may have gaps between its marks, so its centre is a mean and needn't be a level. Weight in a distant band can pull a mark far out, and the centre too.", "Densities of states are of both spins, and are converged to about 5%, except beside narrow peaks and in dips. Those at the Fermi level are averaged over about 0.1 eV, so beside a steep edge they take in its tail.", "The rest of the states lies in shells that aren't named, such as most elements' outer s, or in no orbital, as between the atoms. Most metals' empty p shells aren't projected on, so their neighbours' counts and shares take in part of that weight.", "These states are calculated without spin–orbit coupling, which would split Sn 5p.", "The remaining notes are on the crystal's structure and ground state.", "r²SCAN puts grey tin, the reference for Sn, about 0.1 eV per atom too far below white tin, the metal (against the real difference in Mehl et al., arXiv:2010.07168). So a metal's formation energy can be about 0.1 eV too high for each Sn atom, as our fit to measured intermetallics also finds, with a wide scatter. That changes its energy above the hull only where elemental Sn is a competing phase."], "values": {"filled_shells": {"Ag 4d": {"electrons_per_atom": 9.8, "centre_eV": -5.26, "lower_mark_eV": -6.3, "upper_mark_eV": -4.1}, "Ga 4s": {"electrons_per_atom": 1.3, "centre_eV": -5.94, "lower_mark_eV": -9.9, "upper_mark_eV": -1.4}, "Ga 4p": {"electrons_per_atom": 2.1, "centre_eV": -4.05, "lower_mark_eV": -8.9, "upper_mark_eV": -0.7}, "Sn 5s": {"electrons_per_atom": 1.6, "centre_eV": -6.74, "lower_mark_eV": -9.9, "upper_mark_eV": -1.8}, "Sn 5p": {"electrons_per_atom": 2.5, "centre_eV": -3.28, "lower_mark_eV": -7.7, "upper_mark_eV": -0.5}}, "states_at_the_fermi_level_per_eV_per_atom": 0.33, "mean_states_per_eV_per_atom_in_ranges_from_the_fermi_level": {"−1.5 to 0 eV": 0.38, "−0.3 to 0 eV": 0.35, "0 to 0.3 eV": 0.31, "0 to 1.5 eV": 0.35}, "shares_at_the_fermi_level_percent": {"Sn 5p": 41, "Ga 4p": 25, "Ga 4s": 11, "Sn 5s": 8, "Ag 4d": 6, "the rest": 10}, "states_at_the_fermi_level_per_eV_per_atom_of_its_element": {"Ag 4d": 0.058, "Ga 4s": 0.1, "Ga 4p": 0.24, "Sn 5s": 0.077, "Sn 5p": 0.41}}, "structure": {"cell": {"a": 12.979, "b": 3.325, "c": 5.712, "beta": 92.29}, "sites": [["Ag", "2a", 0, 0, 0], ["Ag", "2a", 0.3611, 0, 0.2691], ["Ga", "2a", 0.3628, 0, 0.7711], ["Ga", "2a", 0.7253, 0, 0.5357], ["Sn", "2a", 0.0327, 0, 0.5036], ["Sn", "2a", 0.6876, 0, 0.0345]], "relaxed_in": "r²SCAN", "starting_structure": "a calculated one from the Alexandria database"}, "ground_state": {"method": "r²SCAN", "program": "our DFT code", "energy_above_hull_meV_per_atom": 112, "magnetic_order": "none"}, "notes_on_the_results": {"notes": ["Within 1.5 eV of the Fermi level the density of states, per eV and atom and averaged over about 0.1 eV, is highest (0.41) at −0.50 eV. Within 1.5 eV of the Fermi level it is lowest (0.31) at +0.15 eV."]}, "run_times": {"this_property": ["Our DFT code, r²SCAN single point with density of states (6 atoms, 726 k-points, 4,800-point k-mesh for the density of states): 63 s on 16 vCPUs (AMD EPYC)."]}}